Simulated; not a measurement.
{"title": "A matched pair for the selective deposition of Mo: Mo(C₆H₆)₂, with no inhibitor, on Mo(110) and on hydroxylated Si₃N₄", "precursor": "Mo(C₆H₆)₂ [bis(benzene)molybdenum]", "co-reactant": "H₂ [hydrogen]", "series": ["Selective deposition: each precursor, with no inhibitor, on two surfaces. The first is bare Mo(110), and the second is β-Si₃N₄(0001) with 6.0 OH and 6.0 NH per nm²", "Selective deposition: Mo(C₆H₆)₂ [bis(benzene)molybdenum], with no inhibitor, on two surfaces. The first is bare Mo(110), and the second is each member in turn"], "method": "Plane-wave PAW DFT, on periodic slabs. Learned potentials quenched any glass and proposed the poses and paths, and r²SCAN+rVV10 refined the lowest, so it gives the structures, bond lengths and charges. The other functionals' energies are single points on those structures, with hybrids only where the slab has a gap. A lower pose or path may exist, and only a few sorts of first reaction were searched.", "known_errors": "Such calculations failed our test of whether they predict a measured selectivity. A kinetic rule, which we fixed beforehand, turned their energies into a call of growth on one surface, on the other, or with no selectivity. It was right for 22 of 50 published cases (44%), where always saying “no selectivity” is right for 25. Of the 25 selective cases it got 6 and had 3 backwards, and it called 9 of the other 25 selective. Where all the functionals agreed it was right for 19 of 38. On 24 further cases it got 11, as does that same guess. This tests the slabs, the energies and that rule together, and says nothing of any one energy's accuracy. The simpler comparisons of rates that are given here weren't tested themselves, and neither they nor the methods' agreement should be read as a forecast of whether or where a film grows. Each surface is one small, ideal patch, which is taken to stay as it is. A rate is that of the most reactive site that was found, however scarce, so a face with few such sites can seem as reactive as one with many. Steps, grain boundaries, dirt, later reactions, the precursor's decomposition in the gas and the growth of nuclei are left out, so a ratio of first steps' rates isn't a film's selectivity. This method's transition states missed our check against measurements: r²SCAN+rVV10 put 18 of 19, mostly of small molecules on silicon and metals, lower against the gas than experiments do, and was off by 0.38 eV on average (76% of their mean size, or 3.7 decades in a rate at 250 °C), and rev-vdW-DF2 by 0.30 eV (59%). A second check judged r²SCAN+rVV10's mean errors by pass marks that we fixed beforehand. Its measurements are mostly of small molecules, and its desorptions mostly of weakly bound ones, near 200 K. The 55 free-energy barriers to desorption from metals were 22% off, mostly too high, which passes, but is no better than guessing one value for all (rev-vdW-DF2 was 30% off, mostly too low, and misses). Without Au and Ag r²SCAN+rVV10's error is 32%, which would miss. The 31 on bare oxides and graphite were 18% off, which passes (rev-vdW-DF2 was 29% off, and misses). The 20 prefactors of desorption were 1.5 decades off, mostly too high, which only just passes, but is no better than guessing one value for all. The 16 free-energy barriers to a first reaction on metals were 26% off, mostly too low, which misses (rev-vdW-DF2 was 26% off, mostly too low, and misses). The 14 free-energy barriers to a layer's decomposition on metals were 51% off, mostly too high, which misses, and is no better than guessing one value for all (rev-vdW-DF2 was 50% off, and misses). The worst was four times too high, in a perfect layer that left its fragments no free site, and 3 more layers gave no value. The 10 chances that a precursor reacts at a collision were 4.2 decades off, too high in 8, which misses, and is no better than guessing one value for all (rev-vdW-DF2 was 4.0 decades off, too high in 8, and misses). About half of those references are our estimates from the dose that saturates a face, whereas the calculation is for its best site. The 12 chances that H₂ or CH₄ reacts at a collision with a metal were 1.6 decades off, too high in 12, which passes (rev-vdW-DF2 was 1.0 decades off, too high in 10, and passes). The 43 full layers' densities were 27% off, which misses. On metals the outcome was right for 42 of 43 molecules that react on heating, and 18 of 27 that leave whole, which misses. Another 5 of its slowest cases hadn't ended. No rate was checked for a precursor of Mo, Ru or Hf, on a native oxide, or for any precursor on a layer. The hydroxylated Si₃N₄ slab isn't in its lowest form. The values here count from the slab as it was prepared, unless they say otherwise.", "definitions": "Energies are electronic ones, in eV, with no zero-point term. A binding energy, a top and a reaction energy count from the surface and the molecule apart, and are negative where they lie lower. A reaction's top is its highest saddle, or what stands in for one, and its products may lie higher still. Its barrier is that top above the whole molecule's bound state, as it's given. No barrier was searched between that state and the gas or a path's start, so the desorption barrier is taken as the binding's size. A reaction's values are those of the site where its path was followed, and its product may lie lower at another. A table of the fastest reaction's rates takes each method's own fastest at each temperature. A star marks what is bound to the surface, and ·H a molecule or ligand that has taken up a hydrogen.", "rates": {"about": "Rates are by transition-state theory, from each named method's energies on r²SCAN+rVV10's structures, with a value for each temperature. The spread is the range of the methods' logarithms. rev-vdW-DF2 and optB88-vdW are close kin, so their agreement shows little. Gases are ideal, with their translation, rigid rotation, symmetry number and spin. Calculated vibrations are r²SCAN+rVV10's harmonic ones, of the whole molecule and of the surface's light atoms that it engages. A small imaginary one counts as real, and any under 50 cm⁻¹ is raised to that. Estimated vibrations come from a rule of ours, which turns a gas's rigid motions into soft vibrations and is fitted to calculated ones, so their prefactors are only typical ones. On 919 calculated states, most of them outside that fit, it misses the free energy's thermal part by 12% on average (about 13-fold in a rate at 280 °C), and by far more with bulky ligands, so it's shifted to match a like calculated state where there is one. Where H₂ meets a precursor's fragment, the estimate for a top or an added product is instead the median of the like calculated ones, which misses those by 7% on average. Every site is taken to cover 0.2 nm², to match the calculated one, to ignore its neighbours and to trap each molecule that strikes it while it's empty. Desorption follows from that by detailed balance. “At once” marks a constant over kT/h, about 10¹³ s⁻¹, where this theory fails and no spread is given. A reaction's rate is how fast an unreacted site is converted for good, if that were its only reaction. A product can fall back until its by-product leaves, or until a further step uses it up, which is assumed to take a second. Only the time that a site spends unreacted is counted, so a rate can exceed that step's. An H atom that splits off an arriving molecule on a metal is assumed not to return. The rate includes the wait for a molecule, so it can't exceed the collisions, and methods that all reach that limit may still differ on the barrier. Tunnelling, other conformers and a weakly bound molecule's free gliding are left out, so the spread isn't the whole error. These are single steps on an ideal face, and not rates of growth.", "celsius": [150, 250, 350], "pressures_Pa": {"precursor": 10, "co-reactant": 100}}, "surfaces": {"Mo(110)": {"is": "bare Mo(110)", "work_function_eV": {"r²SCAN+rVV10": 4.74}}, "hydroxylated Si₃N₄": {"is": "β-Si₃N₄(0001) with 6.0 OH and 6.0 NH per nm²", "note": "The crystal's own narrow channels run straight through the slab, to its held back. Its lowest empty level lies at its back.", "slab's_band_edges_from_the_vacuum_eV": {"r²SCAN+rVV10": {"highest_filled": -6.61, "lowest_empty": -1.92}, "HSE06-D3(BJ)": {"highest_filled": -7.25, "lowest_empty": -2.17}}}}, "precursor_on_the_clean_surfaces": {"Mo(110)": {"cell": "1.12 nm², 64 atoms before the gas, 3×3 k-points and 510 eV", "doubts": ["Some of these results are doubtful; see the notes after them."], "whole_molecule": {"shortest_distances_Å": {"its Mo to the face's Mo": 2.44, "its C to the face's Mo": 2.16}, "its_most_stretched_bond": "Mo–C, by 128%", "bader_charge_of_the_bound_molecule_e": -2.13, "binding_energy_eV": {"r²SCAN+rVV10": -4.48, "rev-vdW-DF2": -4.0, "optB88-vdW": -3.71, "spread": "0.77 eV (17%)"}, "vibrations": "calculated"}, "fastest_reaction_by_r²SCAN+rVV10_at_250_C": {"equation": "Mo(C₆H₆)₂ → C₁₂H₁₁Mo* + H*, by C–H scission", "doubts": ["Its top is the highest structure on the lowest way through all that DFT's search calculated, and may be no true saddle.", "Some of these results are doubtful; see the notes after them."], "sort": "scission of one of its C–H bonds", "lengths_at_its_top_Å": {"C–H, parting": 1.58}, "bader_charge_of_the_gas's_atoms_at_its_end_e": -2.71, "reaction_energy_eV": {"r²SCAN+rVV10": -4.9, "rev-vdW-DF2": -4.37, "optB88-vdW": -4.07, "spread": "0.83 eV (17%)"}, "vibrations": "calculated", "log10_prefactor_per_second_at_250_C": 13.2, "notes_on_the_results": {"doubts": ["An approximate top stands in for its transition state, so its rate is rough.", "On its path the molecule comes near its periodic image, so the values include that contact."]}}, "log10_rate_of_the_fastest_reaction_per_site_per_second": {"r²SCAN+rVV10": [4.2, 4.2, 4.1], "rev-vdW-DF2": [4.2, 4.2, 4.1], "optB88-vdW": [4.2, 4.2, 4.1], "spread": [0.0, 0.0, 0.0]}, "notes_on_the_results": {"doubts": ["The bound molecule comes within 2.0 Å of its periodic image, so its energy includes that contact.", "The bound molecule has a bond far longer than in the gas (Mo–C, by 128%), so it's only loosely called whole. Its binding, and the barriers that count from it, are those of a molecule that has already opened or partly come apart."]}}}, "co_reactant_on_the_clean_surface": {"Mo(110)": {"cell": "1.12 nm², 64 atoms before the gas, 3×3 k-points and 510 eV", "whole_molecule": {"shortest_distances_Å": {"its H to the face's Mo": 1.88}, "its_most_stretched_bond": "H–H, by 17%", "bader_charge_of_the_bound_molecule_e": -0.17, "binding_energy_eV": {"r²SCAN+rVV10": -0.5, "rev-vdW-DF2": -0.4, "optB88-vdW": -0.35, "spread": "0.15 eV (30%)"}, "vibrations": "calculated", "desorption": {"log10_prefactor_per_second_at_250_C": 14.5, "log10_rate_constant_per_second": {"r²SCAN+rVV10": [9.2, 10.2, 10.9], "rev-vdW-DF2": [10.3, 11.1, 11.7], "optB88-vdW": [10.9, 11.6, 12.1], "spread": [1.7, 1.4, 1.2]}}}, "fastest_reaction_by_r²SCAN+rVV10_at_250_C": {"equation": "H₂ → H* + H*", "sort": "scission of its H–H bond", "lengths_at_its_top_Å": {"H–H, parting": 1.06}, "bader_charge_of_the_gas's_atoms_at_its_end_e": -0.98, "barrier_eV": {"r²SCAN+rVV10": 0.05, "rev-vdW-DF2": 0.07, "optB88-vdW": 0.08, "spread": "0.03 eV"}, "top_eV": {"r²SCAN+rVV10": -0.45, "rev-vdW-DF2": -0.34, "optB88-vdW": -0.27, "spread": "0.18 eV (40%)"}, "reaction_energy_eV": {"r²SCAN+rVV10": -1.62, "rev-vdW-DF2": -1.41, "optB88-vdW": -1.33, "spread": "0.29 eV (18%)"}, "vibrations": "calculated"}, "log10_rate_of_the_fastest_reaction_per_site_per_second": {"r²SCAN+rVV10": [6.3, 6.2, 6.2], "rev-vdW-DF2": [6.3, 6.2, 6.1], "optB88-vdW": [6.2, 6.2, 6.1], "spread": [0.1, 0.0, 0.1]}}}, "co_reactant_on_what_the_precursor_leaves_at_250_C": {"hydroxylated Si₃N₄": {"the_fragment": "It's the product of O–H* + Mo(C₆H₆)₂ → O–Mo(C₆H₆)(C₆H₆·H)*. The fragment is taken as given. By r²SCAN+rVV10 at 250 °C and 10 Pa it forms at 10^-9.2 s⁻¹ for each site, and falls back at 10^2.9 s⁻¹. ·H₂ marks a ligand that has taken up two hydrogens. An atom that is called the face's may be the fragment's.", "cell": "1.50 nm², 175 atoms before the gas, 1×1 k-points and 540 eV", "whole_molecule": {"shortest_distances_Å": {"its H to the face's H": 2.45}, "bader_charge_of_the_bound_molecule_e": 0.0, "binding_energy_eV": {"r²SCAN+rVV10": -0.08, "rev-vdW-DF2": -0.08, "optB88-vdW": -0.11, "HSE06-D3(BJ)": -0.1, "spread": "0.03 eV"}, "vibrations": "calculated", "desorption": {"log10_prefactor_per_second_at_250_C": 12.8, "log10_rate_constant_per_second": {"r²SCAN+rVV10": ["at once", 12.9, 12.9], "rev-vdW-DF2": [12.9, 12.9, 12.9], "optB88-vdW": [12.6, 12.6, 12.6], "HSE06-D3(BJ)": [12.7, 12.7, 12.7], "spread": [null, 0.3, 0.3]}}}, "fastest_reaction_by_r²SCAN+rVV10_at_250_C": {"equation": "Mo(C₆H₆)(C₆H₆·H)* + H₂ → Mo(C₆H₆·H)(H₂)* + C₆H₆, with the co-reactant's H–H bond parted", "doubts": ["Some of these results are doubtful; see the notes after them."], "sort": "displacement of the fragment's C₆H₆", "lengths_at_its_top_Å": {"Mo–C, parting": 4.57, "Mo–H, forming": 1.84}, "barrier_eV": {"r²SCAN+rVV10": 0.91, "rev-vdW-DF2": 1.02, "optB88-vdW": 0.91, "HSE06-D3(BJ)": 0.83, "spread": "0.19 eV (21%)"}, "top_eV": {"r²SCAN+rVV10": 0.83, "rev-vdW-DF2": 0.93, "optB88-vdW": 0.8, "HSE06-D3(BJ)": 0.74, "spread": "0.19 eV (23%)"}, "desorption_barrier_of_the_by_product_eV": {"r²SCAN+rVV10": 0.36, "rev-vdW-DF2": 0.31, "optB88-vdW": 0.45, "HSE06-D3(BJ)": 0.42, "spread": "0.14 eV (39%)"}, "vibrations": "calculated", "log10_prefactor_per_second_at_250_C": 12.2, "notes_on_the_results": {"doubts": ["Its saddle is very loose, or another motion's."]}}, "log10_rate_of_the_fastest_reaction_per_site_per_second": {"r²SCAN+rVV10": [-5.0, -3.0, -1.7], "rev-vdW-DF2": [-6.3, -4.0, -2.5], "optB88-vdW": [-4.6, -2.7, -1.4], "HSE06-D3(BJ)": [-3.9, -2.1, -0.9], "spread": [2.4, 1.9, 1.6]}, "other_reactions": [{"equation": "Mo(C₆H₆)(C₆H₆·H)* + H₂ → MoH(C₆H₆)* + C₆H₆·H₂", "doubts": ["Some of these results are doubtful; see the notes after them."], "notes_on_the_results": {"doubts": ["A stretch of its way has no located saddle, and a higher one may lie there."]}}, {"equation": "Mo(C₆H₆)(C₆H₆·H)* + H₂ → MoH(C₆H₆)(C₆H₆·H)* + H*, with that H on an atom that held the fragment, and then MoC₁₂H₁₄ leaves to the gas", "doubts": ["Some of these results are doubtful; see the notes after them."], "r²SCAN+rVV10": {"top_eV": 0.92}, "notes_on_the_results": {"doubts": ["Its by-product was taken away and the rest relaxed. A short scan of any bond that held it met nothing harder than the reaction itself, but no saddle was searched for, so the rate is an upper limit."]}}]}}, "comparison": {"about": "These are calculated steps on ideal slabs, and no forecast of whether or where a film grows, even where the methods agree. A rule that we built on such steps called 22 of 50 published cases of selective deposition rightly (44%), where always saying “no selectivity” gets 25. What follows comes from the same states as the rates above. The precursor's uptake is how often an empty site gains it for at least a second. Where the bound molecule stays that long, every collision is assumed to count, less any that a calculated saddle before that state turns back. Otherwise it's the collisions times the chance of its likeliest reaction that leaves its central atom there. It has a range where a product can fall back or carry that atom off, or where the whole molecule, if it ignored its neighbours, would fill most sites but leaves within a second, as the further step that uses that state up takes a second or no time. Where r²SCAN+rVV10 has a by-product leave within that second, its calculated exit is the further step, and gives no range.", "log10_of_the_precursor's_uptake_on_Mo(110)_over_that_on_hydroxylated Si₃N₄": {"r²SCAN+rVV10": [16.1, "13.4 to 16.3", "11.9 to 16.5"], "rev-vdW-DF2": ["15.5 to 17.8", "13.3 to 17.8", "11.8 to 17.7"], "optB88-vdW": ["12.5 to 14.0", "10.9 to 14.7", "9.8 to 15.2"], "spread": [3.8, 3.1, 2.5]}, "at_250_C": "By r²SCAN+rVV10, on Mo(110) the precursor binds by 4.5 eV and stays, and is assumed to be taken up at every collision, which is an upper limit, as any barrier on its way in is left out. On Mo(110) its bound state already has a bond far longer than in the gas, and so is partly reacted. On hydroxylated Si₃N₄ the precursor is taken up by reacting (O–H* + Mo(C₆H₆)₂ → O–Mo(C₆H₆)(C₆H₆·H)*), at under 10^-10 s⁻¹, or at about 10^-9 s⁻¹ if that product, which can fall back, is used up at once. On hydroxylated Si₃N₄ that reaction may have an easier way than the one that is given, so the rate may be too low. Its calculated uptake is at least tenfold faster on Mo(110) by all 3 methods."}, "run_times": {"about": "Measured hours of all the calculations that this pair draws on, most of which other records share. A card is a GPU.", "programs": ["dft", "dft", "PET-MAD-S 1.6.0", "dft-python", "simple-dftd3 1.7"], "r²SCAN+rVV10": {"core_hours": 1105.92}, "rev-vdW-DF2": {"core_hours": 43.54}, "optB88-vdW": {"core_hours": 43.74}, "HSE06-D3(BJ)": {"core_hours": 68.71, "card_hours": 0.01}, "ωB97M-V": {"core_hours": 171.39, "card_hours": 0.01}, "searches, and other runs": {"core_hours": 456.83, "card_hours": 0.28}}}